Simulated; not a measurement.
{"formula": "Y3Cu3Al", "space_group": "C2/m", "property": "Bader charges", "method": {"name": "r²SCAN, with Bader's analysis of the density", "program": "our DFT code", "known_error": "In our tests on over 100 crystals, our DFT code's and VASP's mean charges of an element differed by 0.01 e in the median, and by about 0.3 e at most, in perchlorates, where our DFT code's match a calculation with all the electrons."}, "notes": ["Sites are numbered by element in the order of the structure's list, and are given only where an element's atoms differ by 0.05 e or more.", "A Bader charge is not an oxidation state: in a salt it's usually smaller, and in an alloy it also counts how the atoms share the space.", "Our own script averages the atoms' charges, and gives any maximum of the density on a bond between two like atoms of a non-metal or metalloid to those atoms.", "Electrons between the atoms, as in an electride, count as an atom's unless the density has a maximum there.", "The remaining notes are on the crystal's structure and ground state.", "r²SCAN can give a metal moments that are too large, or that the real one lacks, and can choose the wrong order."], "caution": "The crystal's structure or ground state is in some doubt; see the notes after the results.", "structure": {"cell": {"a": 10.92, "b": 4.074, "c": 14, "beta": 110.12}, "sites": [["Y", "4i", 0.0167, 0, 0.3784], ["Y", "4i", 0.1091, 0, 0.9204], ["Y", "4i", 0.2385, 0, 0.2301], ["Cu", "4i", 0.3767, 0, 0.4574], ["Cu", "4i", 0.4015, 0, 0.923], ["Cu", "4i", 0.4554, 0, 0.7629], ["Al", "4i", 0.2563, 0, 0.5838]], "relaxed_in": "r²SCAN", "starting_structure": "a calculated one from the Alexandria database"}, "values": {"mean_charges_e": {"Y": 1.49, "Cu": -1.67, "Al": 0.54}, "charges_of_unlike_sites_e": {"Y1": 1.55, "Y2": 1.45, "Y3": 1.47, "Cu1": -1.9, "Cu2": -1.47, "Cu3": -1.63}, "mean_basin_volumes_Å3": {"Y": 18.2, "Cu": 25.5, "Al": 15.1}}, "ground_state": {"method": "r²SCAN", "program": "our DFT code", "energy_above_hull_meV_per_atom": 50, "magnetic_order": "ferromagnetic", "kind_of_order_is_decided_in_this_method": false}, "notes_on_the_results": {"notes": ["The remaining notes are on the crystal's structure and ground state.", "The magnetic order is undecided, since a rougher run with opposed spins, which are slight within the atomic spheres, ended near or below parallel spins and wasn't followed up."]}, "run_times": {"this_property": ["Our DFT code, r²SCAN single point with Bader charges (14 atoms, 288 k-points, spin-polarised): 89 s on 16 vCPUs (Intel Xeon)."]}}